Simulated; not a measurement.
{"formula": "Ba2CoWO6", "space_group": "Fm-3m", "property": "relaxed structure and ground state", "method": {"name": "r²SCAN+D4", "program": "dft", "in_general": "The crystal is relaxed with density functional theory in a plane-wave PAW code, using r²SCAN+D4, with spin. That is r²SCAN, a meta-GGA functional, with the D4 correction for dispersion forces. DFT starts from a learned potential's guess (PET-MAD or PET-OMat) where that lies near the starting structure, and from the starting structure too where the guess goes far. A few collinear magnetic orders are tried wherever a moment survives, and the relaxation keeps the starting symmetry unless such an order lowers it. All this is at 0 K, for perfectly ordered crystals, without zero-point energy, spin–orbit coupling or a Hubbard U. D4 adds an attraction between pairs of atoms, whose strength goes by their elements, their numbers of neighbours and their estimated charges, and a term for triples. For many elements the pairs' strength can change abruptly with the number of neighbours, which put steps of up to 40 meV per atom in the energies of their measured crystals as we scaled the cells. Such steps turned up with Be, Na, Mg, K, Ca, Cr, Mn, Fe, Co, Ni, Rb, Sr, Tc, Ru, Pd, In, Sn, Cs, Ba, Eu, Re, Os, Tl and Pb, though seldom with some of them. Smaller ones, of up to about 7 meV per atom, also turned up with some of the other elements, most often Mo and W."}, "notes": ["The dispersion term of r²SCAN+D4 can change abruptly with an atom's number of neighbours. As we scaled measured crystals' cells, this put steps of up to 9 meV per atom in the energies of some with Co, and of up to 10 meV per atom in the energies of some with Ba. We didn't check this crystal or its elements' references for such a step. One could make its cell and energy wrong."], "caution": "Some of these results are doubtful; see the notes after them.", "structure": {"cell": {"a": 8.084}, "sites": [["Ba", "8c", 0.25, 0.25, 0.25], ["Co", "4a", 0, 0, 0], ["W", "4b", 0.5, 0.5, 0.5], ["O", "24e", 0.2614, 0, 0]], "relaxed_in": "r²SCAN+D4", "starting_structure": "a measured one from the Crystallography Open Database", "before_relaxation": {"space_group": "Fm-3m", "cell": {"a": 8.108}, "sites": [["Ba", "8c", 0.25, 0.25, 0.25], ["Co", "4a", 0, 0, 0], ["W", "4b", 0.5, 0.5, 0.5], ["O", "24e", 0.2625, 0, 0]]}}, "values": {"volume_Å3_per_atom": 13.21, "density_g_per_cm3": 7.71, "formation_energy_eV_per_atom": -2.658, "band_gap_eV": 1.03, "least_direct_gap_eV": 1.41, "magnetic_order": "antiferromagnetic", "net_spin_moment_μB_per_formula_unit": 0.0, "largest_atomic_spin_moment_μB": 2.6}, "measured": ["Measured at an unlisted temperature: a = 8.108 Å (Martínez-Lope et al., European Journal of Inorganic Chemistry, page 2463, 2002; COD 4031514). The relaxed volume is 0.9% smaller. In the measured cell, the relaxed fractional coordinates put every atom within 0.01 Å of its measured place."], "notes_on_the_results": {"notes": ["Relaxed Ba₂CoWO₆: space group Fm-3m, 10 atoms in the primitive cell, 13.21 Å³ per atom, 7.71 g/cm³", "Neighbours: Ba has 12 O at 2.86 Å [BaO₁₂ cuboctahedron]. Co has 6 O at 2.11 Å [CoO₆ octahedron]. W has 6 O at 1.93 Å [WO₆ octahedron]. O has 1 W at 1.93 Å, 1 Co at 2.11 Å (W–O–Co 180°) and 4 Ba at 2.86 Å. The shortest Ba–Co distance is 3.50 Å and Ba–W 3.50 Å.", "Formation energy: −2.658 eV per atom, from bcc Ba (space group Im-3m), ferromagnetic fcc Co (space group Fm-3m; r²SCAN+D4 puts this form 26 meV per atom lower than hcp Co), bcc W (space group Im-3m) and O₂ molecules.", "Magnetism: antiferromagnetic, with no net moment. Spins are opposed in half of the Co–Co pairs at 5.72 Å and in all at 8.08 Å. The spins form alternating (111) layers, 4.7 Å apart. The moments within atomic spheres, whose radii are about 0.4 of each atom's shortest bond and so grow with it, are Co ±2.60, O ±0.04 μB.", "This is the lowest state found from eight collinear starts. On the structure to which parallel spins first relaxed, rougher runs with fewer k-points give the states these energies in meV per Co, by the share of Co–Co pairs that are opposed: this order (half at 5.70 Å), −330; 2/3 at 5.70 Å, −198; parallel, 0; no moments, +1179. With each relaxed and with the full k-points, this state lies 12.4 meV per Co below parallel spins. In the list, the states at 0 and +1179 are metals.", "Parallel spins gain 319 meV per Co on leaving the crystal's symmetry, under which the electrons share a degenerate level's orbitals equally. That comes from filling some of those orbitals rather than others, together with the distortion, and mostly from the filling if the atoms hardly move. The comparison of the orders allows for it.", "The list is from before parallel spins gained 319 meV per Co, so its differences hold much of that gain, and aren't couplings of the spins.", "Band gap (r²SCAN+D4): 1.03 eV, indirect. The least direct gap is 1.41 eV. That is in the zone of the magnetic cell, which is twice as large as the crystal's primitive cell and folds its bands."]}, "run_times": {"this_calculation": ["r²SCAN+D4 single point, 13 runs: from 4 s (10 atoms, 5×5×5 k-mesh, light settings) to 35 s (10 atoms, 7×7×7 k-mesh, spin-polarised) on 4 vCPUs, summing to 3.5 min.", "r²SCAN+D4 single point (20 atoms, 196 k-points, spin-polarised): 39 s on 16 vCPUs (AMD EPYC).", "r²SCAN+D4 relaxation, 3 runs (spin-polarised): from 18 s (10 atoms, 5×5×5 k-mesh, 9 steps) to 39 s (20 atoms, 108 k-points, 6 steps) on 16 vCPUs, summing to 88 s.", "r²SCAN+D4 single point with band energies, 2 runs (20 atoms, 196 k-points, spin-polarised): 17 s (bands at 44 k-points) and 18 s (bands at 47 k-points) on 16 vCPUs (AMD EPYC).", "Together these used 57 vCPU-minutes."]}}